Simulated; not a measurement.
{"formula": "Ni3Rh", "space_group": "C2/m", "property": "relaxed structure and formation energy", "method": {"name": "r²SCAN", "program": "dft", "known_error": "On magnetic metals in our tests, it missed measured formation enthalpies by 0.08 eV per atom and volumes by 2% on average. Its competing phases and elements may have used any of our builds. Put on one zero, their energies agreed within 0.13 meV per atom in nine of ten, but about one magnetic run in fifty ended in another state."}, "notes": ["A learned potential took the relaxation's first steps, and DFT finished it. No distortion of lower symmetry was looked for, except any that an order of spins or orbitals brings, so the crystal may be unstable against one.", "The hull is built from a list of measured and predicted phases of these elements, in the same method. Most of those were relaxed by a learned potential and then loosely by DFT, which in a few left the potential's cell as it was.", "In our tests the cohesive energies of 22 transition metals missed by 0.4 eV per atom on average, and a compound carries its elements' errors in proportion.", "The states at the Fermi level are averaged over about 0.1 eV.", "A label such as Ni1 counts that element's sites, in the structure's order.", "The formation energy is relative to ferromagnetic fcc Ni and fcc Rh.", "The calculation leaves out spin–orbit coupling, which is strong on Rh, and can change or remove the moments, and with them the order and any gap.", "r²SCAN can give a metal moments that are too large, or that the real one lacks, and can choose the wrong order."], "values": {"formation_energy_eV_per_atom": 0.015, "energy_above_hull_meV_per_atom": 17, "cohesive_energy_eV_per_atom": 4.83, "band_gap_eV": 0.0, "states_at_fermi_level_per_eV_per_atom": 1.02, "unenhanced_sommerfeld_coefficient_mJ_per_K2_per_mol_of_atoms": 2.39, "density_g_per_cm3": 10.04, "volume_Å3_per_atom": 11.53, "magnetic_order": "ferromagnetic", "kind_of_order_is_decided_in_this_method": true, "net_moment_μB_per_formula_unit": 3.19, "dimensions_of_bonding": 3, "is_polar": false, "nearest_neighbours_Å": {"Ni–Ni": 2.49, "Ni–Rh": 2.53}, "neighbours": {"Ni1": "8 Ni (4 at 2.51, 2 at 2.53 and 2 at 2.56 Å) and 4 Rh at 2.53 Å [cuboctahedron]", "Ni2": "9 Ni at 2.49 to 2.58 Å and 3 Rh (1 at 2.54 and 2 at 2.55 Å) [cuboctahedron]", "Rh": "10 Ni (4 at 2.53, 2 at 2.54 and 4 at 2.55 Å) and 2 Rh at 2.56 Å [cuboctahedron]"}, "lowest_mixture_of_other_formulas": [{"formula": "Ni4Rh", "space_group": "I4/m", "share_of_atoms": 0.938, "formation_energy_eV_per_atom": -0.002, "structure_is_from": "Alexandria"}, {"formula": "Rh", "share_of_atoms": 0.062}], "energy_above_that_mixture_meV_per_atom": 17}, "structure": {"cell": {"a": 8.384, "b": 2.563, "c": 4.367, "beta": 100.49}, "sites": [["Ni", "2a", 0, 0, 0], ["Ni", "4i", 0.252, 0, 0.7569], ["Rh", "2d", 0, 0.5, 0.5]], "relaxed_in": "r²SCAN", "before_relaxation": {"source": "a calculated one from the Alexandria database", "space_group": "C2/m", "cell": {"a": 8.464, "b": 2.604, "c": 4.416, "beta": 100.58}, "sites": [["Ni", "2a", 0, 0, 0], ["Ni", "4i", 0.2521, 0, 0.7564], ["Rh", "2d", 0, 0.5, 0.5]]}}, "notes_on_the_results": {"notes": ["Another structure of this formula, one built by analogy with a form of RhPt₃, in space group I4/mmm, lies 15 meV per atom below the crystal. That structure has a formation energy of 0.000 eV per atom and 11.5 Å³ per atom, and is listed with 4 atoms in its primitive cell. On its own mesh of k-points, that structure's gap is zero in r²SCAN."]}, "run_times": {"relaxation_and_ground_state": ["The learned potential PET-OMat, first guess at the structure, which DFT may not use (4 atoms): 9 s on 4 vCPUs (AMD EPYC).", "r²SCAN single point, 7 runs (4 atoms): from 7 s (972 k-points, light settings) to 17 s (972 k-points, spin-polarised, light settings) on 4 vCPUs (Intel Xeon), summing to 80 s.", "r²SCAN single point, 9 runs (8 atoms, spin-polarised): from 6 s (486 k-points, light settings) to 32 s (990 k-points) on 16 vCPUs, summing to 2.2 min.", "r²SCAN relaxation, 4 runs (spin-polarised): from 8 s (4 atoms, 900 k-points, 5 steps) to 64 s (8 atoms, 432 k-points, 6 steps) on 16 vCPUs (Intel Xeon), summing to 2.2 min.", "r²SCAN single point with band energies, 2 runs (4 atoms, 5,184 k-points, bands at 676 k-points, spin-polarised): 23 to 32 s each on 16 vCPUs (Intel Xeon).", "Together these used 92 vCPU-minutes."]}}